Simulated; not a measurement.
{"formula": "C12H22N4O2", "space_group": "Fdd2", "property": "orbital make-up of the electronic states", "method": {"name": "r²SCAN+rVV10, with Löwdin's projections of the states", "program": "our DFT code", "known_error": "In our tests on 61 crystals, our DFT code and VASP agreed within 0.05 eV on a centre and 1 point on a share nine times in ten, but another choice of orbitals often changes a share by 10 to 60% of itself, and typically moves a centre by 0.1 eV, or by 0.3 for an early metal's d and 0.7 for a metal's p."}, "notes": ["Our DFT code projects the states on free atoms' orbitals, made orthogonal by Löwdin's method, and our own script averages over energy, so counts and shares are approximate.", "A shell's centre is the mean energy of the middle 80% of its filled states, over all its element's atoms, and its marks are the means around their 10% and 90% points. Its count includes its share of the bonds, so a formally empty shell has one too.", "What a shell has below the lowest energy that is counted, as in the 2s bands of N, O and F, is left out, so its count can be short.", "Energies are from the valence-band top, and states are counted down to −12 eV. A shell may have gaps between its marks, so its centre is a mean and needn't be a level. Weight in a distant band can pull a mark far out, and the centre too.", "The shares of the highest filled and the lowest empty state are means over any states that are degenerate with them. Those within 0.3 eV can differ, since a flatter band nearby can outweigh that state.", "The rest of the states lies in shells that aren't named, such as most elements' outer s, or in no orbital, as between the atoms.", "The remaining notes are on the crystal's structure and ground state.", "In a crystal of molecules, the gap in r²SCAN+rVV10 was typically 35 to 45% narrower than by G₀W₀ in our tests."], "values": {"filled_shells": {"C 2p": {"electrons_per_atom": 2.7, "centre_eV": -5.79, "lower_mark_eV": -9.0, "upper_mark_eV": -3.4}, "H 1s": {"electrons_per_atom": 0.7, "centre_eV": -5.63, "lower_mark_eV": -9.8, "upper_mark_eV": -2.7}, "O 2p": {"electrons_per_atom": 4.7, "centre_eV": -4.29, "lower_mark_eV": -7.9, "upper_mark_eV": -0.9}, "N 2p": {"electrons_per_atom": 3.4, "centre_eV": -4.87, "lower_mark_eV": -9.9, "upper_mark_eV": -0.3}}, "shares_within_0.3_eV_of_the_valence_band_top_percent": {"N 2p": 61, "H 1s": 16, "C 2p": 10, "O 2p": 6, "the rest": 7}, "shares_within_0.3_eV_of_the_conduction_band_bottom_percent": {"C 2p": 63, "O 2p": 16, "N 2p": 15, "H 1s": 2, "the rest": 4}, "shares_of_the_highest_filled_state_percent": {"N 2p": 65, "H 1s": 18, "C 2p": 8, "O 2p": 1, "the rest": 9}, "shares_of_the_lowest_empty_state_percent": {"C 2p": 63, "N 2p": 16, "O 2p": 14, "H 1s": 1, "the rest": 5}}, "structure": {"cell": {"a": 15.702, "b": 28.167, "c": 6.034}, "sites": [["C", "16b", 0.0236, 0.1841, 0], ["C", "16b", 0.0445, 0.4945, 0.0544], ["C", "16b", 0.0461, 0.4943, 0.8114], ["C", "16b", 0.0325, 0.1006, 0.0409], ["C", "16b", 0.0569, 0.1341, 0.6847], ["C", "16b", 0.0589, 0.2296, 0.9023], ["H", "16b", -0.0107, 0.1308, 0.6352], ["H", "16b", 0.0361, 0.4047, 0.509], ["H", "16b", 0.0454, 0.3167, 0.4633], ["H", "16b", 0.0207, 0.2594, 0.9624], ["H", "16b", 0.0305, 0.1853, 0.1805], ["H", "16b", 0.0417, 0.1053, 0.2193], ["H", "16b", 0.0542, 0.2297, 0.7225], ["H", "16b", 0.0664, 0.0686, -0.01], ["H", "16b", 0.0864, 0.1629, 0.5913], ["H", "16b", 0.0872, 0.488, 0.3748], ["H", "16b", 0.0894, 0.1012, 0.6387], ["O", "16b", 0.1015, 0.4875, 0.6689], ["N", "16b", 0.0664, 0.1414, 0.9225], ["N", "16b", 0.102, 0.4876, 0.2086]], "relaxed_in": "r²SCAN+rVV10", "starting_structure": "a measured one from the Crystallography Open Database"}, "ground_state": {"method": "r²SCAN+rVV10", "program": "our DFT code", "energy_above_hull_meV_per_atom": 184, "magnetic_order": "none"}, "notes_on_the_results": {"notes": ["The remaining notes are on the crystal's structure and ground state.", "Its volume ends 7% smaller than in the measured structure from which it began. The calculation leaves out thermal and zero-point expansion."]}, "run_times": {"this_property": ["Our DFT code, r²SCAN+rVV10 single point with density of states (80 atoms, 5×5×5 k-mesh, 10×10×10 k-mesh for the density of states): 7.8 min on 16 vCPUs (AMD EPYC)."]}}